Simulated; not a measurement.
{"formula": "LiZnVO4", "space_group": "Imma", "property": "effective masses", "method": {"name": "r²SCAN without spin–orbit coupling or phonons, as the bare bands' conductivity masses, averaged over each edge's carriers at 300 K", "program": "The DFT code and BoltzTraP2 26.3.1"}, "notes": ["A carrier's mass is the harmonic mean over directions.", "The distance to the next band is the least at one k-point, among the states within 0.1 eV of the edge.", "Coordinates of k are in the reciprocal axes of the conventional cell.", "The remaining notes are on the crystal's structure and ground state.", "In a chromate or an alkali metal's vanadate, the gap in r²SCAN can be too wide, as four were by 15 to 23% in our tests."], "caution": "Some of these results are doubtful; see the notes after them.", "values": {"electron_mass_mₑ": 5.9, "electron_masses_by_direction_mₑ": {"along a": 4.2, "along b": 6.1, "along c": 9.1}, "electron_density_of_states_mass_mₑ": 11, "effective_density_of_conduction_states_at_300_K_per_cm3": 8.7e+20, "conduction_bottom_at": "zone-boundary point k = (0, 0, 1)", "distance_to_the_next_conduction_band_eV": 0.0, "hole_mass_mₑ": 1.6, "hole_masses_by_direction_mₑ": {"along c": 1.3, "along b": 1.4, "along a": 2.5}, "hole_density_of_states_mass_mₑ": 1.5, "effective_density_of_valence_states_at_300_K_per_cm3": 4.8e+19, "valence_top_at": "Γ", "distance_to_the_next_valence_band_eV": 0.09}, "structure": {"cell": {"a": 5.79, "b": 5.929, "c": 8.193}, "sites": [["Li", "4c", 0.25, 0.25, 0.25], ["Zn", "4a", 0, 0, 0], ["V", "4e", 0, 0.25, 0.6228], ["O", "8h", 0, 0.0167, 0.743], ["O", "8i", 0.2489, 0.25, 0.5005]], "relaxed_in": "r²SCAN", "starting_structure": "a calculated one from the Alexandria database"}, "ground_state": {"method": "r²SCAN", "program": "dft", "energy_above_hull_meV_per_atom": 20, "magnetic_order": "none"}, "notes_on_the_results": {"notes": ["The remaining notes are on the crystal's structure and ground state.", "The crystal lies 20 meV per atom above another structure of this formula, one from the Materials Project in space group R3."], "on_the_method": {"known_error": "We have no test on bands as narrow as its electrons', whose masses depend strongly on the functional, and whose real carriers often hop as small polarons, while in our tests the holes' masses of nine semiconductors were 13% off HSE06's."}}, "run_times": {"this_property": ["r²SCAN single point with band energies, 2 runs (14 atoms, 4×4×4 k-mesh): 6 s (bands at 1 k-point) and 7 s (bands at 64 k-points) on 4 vCPUs (AMD EPYC).", "r²SCAN single point with band energies, 4 runs (14 atoms, 4×4×4 k-mesh): from 4 s (bands at 260 k-points) to 12 s (bands at 320 k-points) on 16 vCPUs, summing to 29 s.", "BoltzTraP2, band interpolation and Boltzmann transport (14 atoms, 7 bands, 578 irreducible k-points): 10 s on 4 vCPUs (Intel Xeon).", "Together these used 9.3 vCPU-minutes."]}}